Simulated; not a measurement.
{"formula": "SrBi2Ta2O9", "space_group": "Aea2", "property": "band gap", "method": {"name": "HSE06, without phonons or spin–orbit coupling, but for the values that name the coupling", "program": "dft", "known_error": "In our tests on 25 oxides of early transition metals to which it gave 2 to 4 eV, HSE06 missed the measured gap, mostly an edge of absorption, by 0.4 eV on average, and was usually too wide."}, "notes": ["The change that spin–orbit coupling makes to the gap is from HSE06 made self-consistent with it.", "Coordinates of k are in the reciprocal axes of the conventional cell."], "values": {"band_gap_eV": 3.73, "gap_type": "indirect", "valence_top_at": "zone-boundary point k = (0.5, 0.5, 0.5)", "conduction_bottom_at": "Γ", "least_direct_gap_eV": 3.83, "least_direct_gap_at": "Γ", "band_gap_with_spin_orbit_eV": 3.72, "least_direct_gap_with_spin_orbit_eV": 3.83}, "measured": ["Measured on SrBi2Ta2O9 (Cmc21): band gap 3.94 eV (photoconductivity)."], "structure": {"cell": {"a": 5.554, "b": 25.159, "c": 5.585}, "sites": [["Sr", "4a", 0, 0, 0], ["Bi", "8b", -0.0065, 0.2003, 0.1081], ["Ta", "8b", -0.0004, 0.0833, 0.5016], ["O", "4a", 0, 0, 0.4866], ["O", "8b", -0.0113, 0.158, 0.477], ["O", "8b", 0.2384, 0.076, 0.2304], ["O", "8b", 0.2405, 0.4256, 0.2508], ["O", "8b", 0.2545, 0.2499, 0.8035]], "relaxed_in": "r²SCAN", "starting_structure": "a calculated one from the Open Quantum Materials Database"}, "ground_state": {"method": "r²SCAN", "program": "dft", "energy_above_hull_meV_per_atom": 5, "band_gap_eV": 2.86, "band_gap_with_spin_orbit_eV": 2.84, "magnetic_order": "none"}, "notes_on_the_results": {"notes": ["The remaining notes are on the crystal's structure and ground state.", "The crystal lies 5 meV per atom above another structure of this formula, a measured one (COD 1525918) in space group Cmc2_1."]}, "run_times": {"this_property": ["HSE06 single point with band energies, 2 runs (28 atoms): 57 s (15 k-points, bands at 3 k-points) and 87 s (32 k-points, bands at 2 k-points) on 16 vCPUs (AMD EPYC).", "HSE06+SOC single point with band energies (28 atoms, 15 k-points, bands at 3 k-points): 13 min on 8 vCPUs (AMD EPYC).", "Together these used 2.3 vCPU-hours."]}}